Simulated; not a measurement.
{"formula": "C8H24Br2N4", "space_group": "P2_1/c", "property": "band gap", "method": {"name": "HSE06, without phonons or spin–orbit coupling, but for the values that name the coupling", "program": "dft", "known_error": "In our tests on crystals of molecules or rare-gas atoms, HSE06's gap was 2 to 4.6 eV narrower than our G₀W₀'s and 3.8 narrower than one measured band gap, though 0.3 above one edge of absorption."}, "notes": ["Coordinates of k are in the reciprocal axes of the conventional cell."], "structure": {"cell": {"a": 5.791, "b": 12.478, "c": 9.294, "beta": 100.34}, "sites": [["C", "4e", 0.0289, 0.2157, 0.1396], ["C", "4e", 0.0796, 0.524, 0.0657], ["C", "4e", 0.096, 0.6319, 0.2838], ["C", "4e", 0.2208, 0.1695, 0.0667], ["H", "4e", 0.0998, 0.2217, 0.7177], ["H", "4e", 0.101, 0.7545, 0.4442], ["H", "4e", 0.146, 0.1177, 0.9755], ["H", "4e", 0.173, 0.0364, 0.3119], ["H", "4e", 0.1681, 0.5682, 0.3606], ["H", "4e", 0.1797, 0.0391, 0.6319], ["H", "4e", 0.2088, 0.5767, 0.0283], ["H", "4e", 0.2435, 0.6711, 0.2465], ["H", "4e", 0.2324, 0.1863, 0.4445], ["H", "4e", 0.3485, 0.1221, 0.1411], ["H", "4e", 0.4501, 0.2002, 0.5929], ["H", "4e", 0.4593, 0.2246, 0.9423], ["N", "4e", 0.0564, 0.0879, 0.3465], ["N", "4e", 0.35, 0.2425, 0.5076], ["Br", "4e", 0.367, 0.6114, 0.7012]], "relaxed_in": "r²SCAN+rVV10", "starting_structure": "a measured one from the Crystallography Open Database"}, "values": {"band_gap_eV": 6.22, "gap_type": "direct", "valence_top_at": "zone-boundary point k = (0.5, 0, 0)", "conduction_bottom_at": "zone-boundary point k = (0.5, 0, 0)", "least_direct_gap_eV": 6.22, "band_gap_with_spin_orbit_eV": 6.19}, "ground_state": {"method": "r²SCAN+rVV10", "program": "dft", "energy_above_hull_meV_per_atom": 84, "band_gap_eV": 5.25, "magnetic_order": "none"}, "notes_on_the_results": {"notes": ["The gap with spin–orbit coupling is HSE06's, less the 0.03 eV that the coupling takes from the gap in r²SCAN on this structure.", "The remaining notes are on the crystal's structure and ground state.", "Its volume ends 5% smaller than in the measured structure from which it began. The calculation leaves out thermal and zero-point expansion."]}, "run_times": {"this_property": ["HSE06 single point with band energies (76 atoms, 8 k-points, bands at 5 k-points): 16 s on 32 vCPUs (AMD EPYC).", "r²SCAN single point, 2 runs (76 atoms): 5 s (20 k-points) and 9 s (60 k-points) on 16 vCPUs (AMD EPYC).", "r²SCAN single point with band energies, 3 runs (76 atoms, 20 k-points): from 13 s (bands at 64 k-points) to 44 s (bands at 47 k-points) on 16 vCPUs, summing to 77 s.", "r²SCAN+SOC single point with band energies (76 atoms, 20 k-points, with a search for the band edges over many further k-points): 19 s on 16 vCPUs (AMD EPYC).", "Together these used 38 vCPU-minutes.", "Of these, the runs added for a study of the band edges with spin–orbit coupling (methods run: r²SCAN, r²SCAN+SOC) used 29 vCPU-minutes.", "A calculation may also rest on runs that weren't added for it."]}}